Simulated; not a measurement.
{"formula": "LaTmO3", "space_group": "Pnma", "property": "point defect", "of": {"defect": "O vacancy", "site": ["O", "4c", 0.4485, 0.25, 0.6212]}, "method": {"name": "DD-RSH-CAM supercell at one k-point, with the atoms held where r²SCAN left them after a search in PBEsol, and corrected for its size", "program": "VASP 6.6.1, with our DFT code for the band gap and the permittivities, and pydefect 0.10.1 for the correction", "known_error": "Seven anion vacancies' levels were 0.2 eV from measured ones on average."}, "notes": ["VASP then ran DD-RSH-CAM on seven of the defect's structures and on the perfect cell, with the atoms held. Those are the states that were stable in r²SCAN or might become so, and the hybrid hasn't tested any other charge. The valence-band top is the perfect cell's highest level, moved by r²SCAN's step from its k-point to the true top, and the gap of 7.7 eV is DD-RSH-CAM's by our DFT code. The 4f electrons of Tm are held in the core, so any band edge, level or trapping that they would bring is left out. DD-RSH-CAM's share of exact exchange falls from 100% at short range to 24% at long range, which is the inverse of the crystal's electronic permittivity, and is half way between at 0.3 Å.", "Each charge's spin was chosen at a k-point that splits degenerate levels, and in PBEsol unless another came close there, so a higher one may be the true one.", "The remaining notes are on the crystal's structure and ground state.", "Tm is calculated as trivalent, with its 4f electrons held in the core, so their moment and levels are left out. Its PAW file is pslibrary's, regenerated with an added f projector that was set by agreement with VASP.", "Tm's empty 4f level may really lie below the conduction band, and narrow the gap.", "The gap in r²SCAN is usually too narrow, unless a real 4f level lies inside it."], "caution": "Some of these results are doubtful; see the notes after them.", "values": {"host_band_gap_eV": 7.75, "stable_charges": [2, 1, 0, -1, -2], "further_charges_may_be_stable": true, "transition_levels": [{"charges": "+2/+1", "above_valence_band_eV": 4.07, "below_conduction_band_eV": 3.68}, {"charges": "+1/0", "above_valence_band_eV": 5.12, "below_conduction_band_eV": 2.62}, {"charges": "0/-1", "above_valence_band_eV": 6.57, "below_conduction_band_eV": 1.18}, {"charges": "-1/-2", "above_valence_band_eV": 6.57, "below_conduction_band_eV": 1.17}]}, "structure": {"cell": {"a": 6.017, "b": 8.394, "c": 5.828}, "sites": [["La", "4c", 0.0487, 0.25, 0.4854], ["Tm", "4a", 0, 0, 0], ["O", "4c", 0.4485, 0.25, 0.6212], ["O", "8d", 0.196, 0.5645, 0.6944]], "relaxed_in": "r²SCAN", "starting_structure": "a calculated one from the Materials Project"}, "ground_state": {"method": "r²SCAN", "program": "our DFT code", "energy_above_hull_meV_per_atom": 0, "magnetic_order_without_4f_moments": "none"}, "notes_on_the_results": {"notes": ["Charges from +2 to −4 were calculated, in a supercell of 80 atoms whose images lie 11.7 Å apart. There, at one mean-value k-point, away from Γ, VASP relaxed 18 defect structures with PBEsol, and then, with r²SCAN, the best at each charge that the defect held. A relaxation stops, often at its first step in the second functional, once it is predicted to gain under 4 meV more in the first or 8 meV in the second, and that gain is counted. One that runs out of steps may have up to 50 meV left. The size correction (after Kumagai and Oba) uses a static permittivity of 27 to 38 by axis. Of two sites it is on the one that is lowest at a charge of +2, by 0.07 eV in PBEsol. Its other charges were started only there, and on another site its levels may differ.", "The study in r²SCAN has these doubts. A charge more negative than −2 would be unusual for this defect, and isn't counted. Whether a charge more negative than −2 is stable isn't known, since that turns on an energy that this method can't give. The hybrid ran only on its structures, so a level beside a charge of −3 isn't settled here either.", "As the Fermi level rises through the gap, the defect's charge seems to go from +2 to +1, then 0, then −1, then −2, then −3, then −4. (+2/+1) lies 4.07 eV above the valence-band top and 3.68 eV below the conduction-band bottom. (+1/0) lies 5.12 eV above the valence-band top and 2.62 eV below the conduction-band bottom. (0/−1) lies 6.57 eV above the valence-band top and 1.18 eV below the conduction-band bottom. (−1/−2) lies 6.57 eV above the valence-band top and 1.17 eV below the conduction-band bottom. (−2/−3) isn't settled, and came out 6.84 eV above the valence-band top and 0.90 eV below the conduction-band bottom. (−3/−4) isn't settled, and came out 7.00 eV above the valence-band top and 0.74 eV below the conduction-band bottom.", "Counting from the valence-band top, the study from r²SCAN's energies, in HSE06's gap of 6.4 eV, has (+2/+1) at 3.24 eV; (+1/0) at 4.30 eV; (0/−1) at 5.55 eV; (−1/−2) at 5.56 eV; (−2/−3) at 5.84 eV; (−3/−4) at 5.99 eV. That puts (+2/+1) 3.21 eV, (+1/0) 2.15 eV, (0/−1) 0.90 eV, (−1/−2) 0.89 eV, (−2/−3) 0.61 eV and (−3/−4) 0.46 eV below HSE06's conduction-band bottom. Not all of that study's levels are settled.", "At a charge of +2, its 2 nearest Tm (at first 2.24 Å away) move about 0.25 Å outwards, and its 2 nearest La (at first 2.37 to 2.53 Å away) move about 0.2 Å outwards. At a charge of +1, with one unpaired electron and 77% of the atoms' spin on two Tm and two La, its 2 nearest Tm (at first 2.24 Å away) move about 0.1 Å outwards, and its 2 nearest La (at first 2.37 to 2.53 Å away) move about 0.1 Å outwards. At a charge of 0, its 2 nearest Tm (at first 2.24 Å away) move by under 0.05 Å on average, and its 2 nearest La (at first 2.37 to 2.53 Å away) move about 0.05 Å outwards. At a charge of −1, with one unpaired electron and 73% of the atoms' spin on two Tm and three La, its 2 nearest Tm (at first 2.24 Å away) move about 0.05 Å inwards, and its 2 nearest La (at first 2.37 to 2.53 Å away) move about 0.1 Å outwards. At a charge of −2, with two unpaired electrons and 83% of the atoms' spin on two Tm and four La, its 2 nearest Tm (at first 2.24 Å away) move about 0.15 Å inwards, and its 2 nearest La (at first 2.37 to 2.53 Å away) move about 0.05 Å outwards.", "Much of the conduction-band bottom lies on La, whose 4f levels r²SCAN misplaces, so the defect's levels are less sure than usual. At a charge of −3 or −4 the defect has more electrons than its kind usually holds. The extra electrons may be trapped on the host's atoms beside it, and no run shows whether they would be lower if trapped far away.", "The charge −1 is stable by only 0.01 eV, which is within this method's error, so it may not be stable at all. In our tests on nine oxides of Zn, Cd or main-group metals, DD-RSH-CAM's gap was always wider than the measured one, by 0.7 eV on average. So this gap may be too wide, and levels may lie nearer one edge or both than is given.", "The remaining notes are on the crystal's structure and ground state.", "Learned potentials relaxed some other structures of this formula and put them higher, and DFT didn't calculate them, so one may still be lower."]}, "run_times": {"this_property": ["Our DFT code, r²SCAN DFPT permittivity and Born charges with their ground state (20 atoms, 36 k-points, 144-point k-mesh for the field's response in a reduced basis): 9.3 min on 4 vCPUs (Intel Xeon Platinum 8488C).", "Our DFT code, RPA@r²SCAN dielectric matrix at one q-point with its ground state (20 atoms, 2 k-points, 1,228 empty bands, 150 eV screening cutoff): 17 s on 16 vCPUs (AMD EPYC).", "Our DFT code, DD-RSH-CAM single point (20 atoms, 24 k-points): 72 s on 16 vCPUs (Intel Xeon Platinum 8488C).", "Our DFT code, DD-RSH-CAM's screened stand-in single point with band energies (20 atoms, 24 k-points, bands at 2 k-points): 1.8 min on 16 vCPUs (Intel Xeon).", "Our DFT code, r²SCAN single point (20 atoms, 36 k-points): 16 s on 4 vCPUs (Intel Xeon Platinum 8259CL).", "Our DFT code, HSE06 single point with band energies (20 atoms, 24 k-points, bands at 2 k-points): 2.2 min on 16 vCPUs (Intel Xeon).", "Our DFT code, r²SCAN single point with band energies (20 atoms, 64 k-points, bands at 4 k-points): 24 s on 4 vCPUs (Intel Xeon 6975P-C).", "Our DFT code, r²SCAN DFPT Γ-point phonons, permittivity and Born charges with their ground state (20 atoms, 36 k-points, 144-point k-mesh for the field's response in a reduced basis): 3.9 min on 16 vCPUs (AMD EPYC).", "pydefect, finite-size charge corrections, 28 runs: 2 to 4 s each on 4 vCPUs, summing to 66 s.", "Its runs, timed or not, include those on the perfect crystal, and the semilocal search for the defect's structures."]}}